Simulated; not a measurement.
{"formula": "Au2Al", "space_group": "Pnma", "property": "optical response and colour of a metal", "method": {"name": "r²SCAN", "program": "dft", "known_error": "In our tests on 21 metals, its reflectance near 633 nm missed the measured one by 4 percentage points in the median, but by 19 to 28 in copper, TiN and AuAl₂, and in an earlier test by 38 in VN."}, "notes": ["The spectrum is that of independent particles, without local fields or spin–orbit coupling. The free electrons' damping isn't calculated, but taken as 0.1 eV. The transitions between bands are smeared by 0.1 eV, and their lifetimes, which would smooth peaks and dips, are left out.", "A reflectance is a flat surface's at normal incidence, and the colour is that of its mirror reflection in daylight. They and ε are means over polarisations. The film is free-standing and has that mean ε, and the sunlight is AM1.5G. The sphere is far smaller than the wavelength, and a value for a range is a mean over photon energy.", "r²SCAN puts the filled d bands of Au too high, so any transitions from them begin too low, in a true metal by some tenths of an eV.", "The lowest plasmon is taken as the first energy at which ε₁ rises through zero with an ε₂ under 2, or under 5 if that zero is sharp.", "The remaining notes are on the crystal's structure and ground state.", "A crystal with this formula and space group has been made, but this one began from another, predicted structure, and needn't have the same arrangement of atoms."], "caution": "The crystal's structure or ground state is in some doubt; see the notes after the results.", "values": {"unscreened_plasma_energy_of_free_electrons_eV": 6.78, "least_unscreened_plasma_energy_over_polarisations_eV": 5.77, "polarisation_of_plasmon_and_onset": "along b", "lowest_plasmon_eV": null, "interband_onset_eV": null, "reflectance_percent": {"450 nm": 73, "550 nm": 74, "633 nm": 73, "650 nm": 73}, "permittivity_at_633_nm": {"ε1": -19, "ε2": 26}, "interband_ε2": {"0.5 eV": 55, "0.75 eV": 50, "1 eV": 44, "1.25 eV": 43, "1.5 eV": 39, "2 eV": 25, "3 eV": 8.4, "5 eV": 3.9}, "plasmonic_quality_−ε1/ε2_at_633_nm": 0.73, "colour_CIELAB": {"L*": 89, "a*": -1, "b*": 0, "C*": 1}, "sunlight_absorbed_by_an_opaque_piece_percent": 25, "daylight_through_a_10_nm_film_percent": 17, "width_of_hyperbolic_range_eV": 0.0, "absorption_of_a_small_sphere_in_water_um2_per_um3": {"400 to 700 nm": 11, "700 to 1350 nm": 2.8}, "mean_interband_ε2_from_800_to_2500_nm": 45}, "structure": {"cell": {"a": 5.571, "b": 4.433, "c": 8.081}, "sites": [["Au", "4c", 0.0153, 0.25, 0.2026], ["Au", "4c", 0.1722, 0.25, 0.5706], ["Al", "4c", 0.2027, 0.25, 0.8984]], "relaxed_in": "r²SCAN", "starting_structure": "a calculated one from the Alexandria database"}, "ground_state": {"method": "r²SCAN", "program": "dft", "energy_above_hull_meV_per_atom": 54, "magnetic_order": "none"}, "notes_on_the_results": {"notes": ["The free electrons' plasma energy is 6.78 eV (5.8 along a, 7.5 along b and 7.0 along c). The plasmon is given for light polarised along b, where the crystal conducts best. That polarisation's ε₁ first rises through zero at 5.90 eV, but with an ε₂ of 4.0 that is too damped to count as a plasmon. With such a loss a zero counts only if its width is under a fifth of its energy, and this one's width is more than that energy. That polarisation has no plasmon up to 21 eV.", "For light polarised along b, the ε₂ of the transitions between bands is already over 1 at 0.3 eV, the lowest energy that is looked at, so no onset is given.", "Between 0.5 and 5 eV, a small sphere of it in water absorbs with its most prominent peak at 4.36 eV, where its cross-section for each volume is 113 μm² per μm³ and ε is −3.0 + 3.9i for the polarisation that absorbs most. The sphere's plasmon needs ε₁ near −3.5 and a small ε₂.", "From 6.87 eV to 7.27 eV, ε₁ is negative for one polarisation and positive for another, and that is the widest of several such stretches. But to count as hyperbolic it has to be larger in size than ε₂ in both, and no such range is 0.05 eV wide. Within that stretch it comes nearest at 7.12 eV, where ε is 0.13 + 4.4i along a, −0.12 + 4.2i along b and 0.50 + 4.4i along c.", "The remaining notes are on the crystal's structure and ground state.", "Another structure of this formula, one built by analogy in space group Cmc2_1, lies 51 meV per atom below the crystal.", "Another structure of this formula, one from the Materials Project in space group Pnnm, lies 45 meV per atom below the crystal."]}, "run_times": {"this_property": ["r²SCAN single point with independent-particle optics (12 atoms, 320 k-points, 160-point k-mesh for the optics, 144 bands, k·p interpolation between the k-points): 3.8 min on 4 vCPUs (Intel Xeon)."]}}